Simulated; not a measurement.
{"formula": "K3GaS3", "space_group": "C2/m", "property": "refractive index and optical absorption", "method": {"name": "r²SCAN+rVV10 by independent particles, moved to HSE06's gap, without excitons, local fields, phonons or spin–orbit coupling", "program": "dft", "known_error": "In our tests on 54 crystals with direct gaps over 1.2 eV, it missed the refractive index measured below the gap by 3% on average, while Abbe numbers were about a quarter too high, and absorption near the edge was often only half the measured."}, "notes": ["The onsets share the error of HSE06's gap. In our tests on 150 semiconductors to which it gave 1 to 4 eV, HSE06 missed the measured gap by 0.3 eV on average, and was up to about 1 eV too narrow in ionic ones.", "The remaining notes are on the crystal's structure and ground state.", "The gap in r²SCAN+rVV10 is typically 20 to 30% too narrow, by our tests."], "values": {"refractive_index_at_long_wavelengths": 1.89, "electronic_permittivity": 3.59, "refractive_index_at_589_nm": 1.95, "refractive_index_at_589_nm_by_polarisation": {"at 35° from c": 1.91, "along b": 1.97, "at 47° from a": 1.98}, "birefringence_at_long_wavelengths": 0.067, "birefringence_at_589_nm": 0.076, "abbe_number": 21, "onset_of_direct_absorption_at_1_per_μm_eV": 4.13, "onset_above_band_gap_eV": 0.28, "onset_of_direct_absorption_at_10_per_μm_eV": 4.63, "direct_absorption_at_589_nm_per_μm": 0, "efficiency_of_an_ideal_solar_cell_0.5_μm_thick_by_direct_absorption_percent": 0.0}, "structure": {"cell": {"a": 8.45, "b": 12.75, "c": 7.44, "beta": 101.64}, "sites": [["K", "4g", 0, 0.178, 0], ["K", "4h", 0, 0.246, 0.5], ["K", "4i", 0.3912, 0, 0.1463], ["Ga", "4i", 0.1708, 0, 0.6495], ["S", "4i", 0.1028, 0, 0.3272], ["S", "8j", 0.2046, 0.3545, 0.2263]], "relaxed_in": "r²SCAN+rVV10", "starting_structure": "a calculated one from the Alexandria database"}, "ground_state": {"method": "r²SCAN+rVV10", "program": "dft", "energy_above_hull_meV_per_atom": 0, "magnetic_order": "none"}, "notes_on_the_results": {"notes": ["Every transition is moved up by 0.67 eV, which makes the least direct gap 3.96 eV, as in HSE06. The band gap in HSE06 is 3.85 eV, and without phonons nothing is absorbed between the two.", "The transition across r²SCAN+rVV10's least direct gap, at Γ, is forbidden or nearly so: its Kane energy 2|p|²/m is under 0.01 eV. The first transition at that point whose mean Kane energy is 1 eV or more lies 0.15 eV higher.", "Some polarisation reaches 1 per μm at 4.10 eV, and at 4.25 eV all of them do, a spread of 0.15 eV. The first polarisation lies at 47° from a and the last at 34° from c, 89° apart.", "Up to 11 eV, the mean ε₂, smoothed by 0.1 eV, has peaks of 2.7 at 5.2 eV, 4.6 at 6.4 eV and 7.1 at 7.2 eV."]}, "run_times": {"this_property": ["HSE06 single point with band energies (14 atoms, 18 k-points, bands at 5 k-points): 28 s on 16 vCPUs (Intel Xeon).", "r²SCAN+rVV10 single point with independent-particle optics (14 atoms, 48 k-points, 128 bands, k·p interpolation between the k-points): 99 s on 4 vCPUs (Intel Xeon).", "r²SCAN+rVV10 single point with independent-particle optics (14 atoms, 48 k-points, 1 k-point for the optics, 30 empty bands): 50 s on 4 vCPUs (Intel Xeon).", "Together these used 17 vCPU-minutes."]}}